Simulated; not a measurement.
{"series": "addition to dangling bonds, as the cover of the other sites changes (reaction: GeCl₂(g) → GeCl₂*; crystal: Ge; face: (001)-2×1; at the two atoms of one dimer (bare Ge and bare Ge))", "what_changes": "the cover of the other sites", "about": "These values are gathered from the members' own records, and the series may have further members that aren't given here. A pair of members is compared in the methods that have both. The methods disagree on it if two put it in opposite orders, each by more than any stated margin, and it's otherwise too close to tell if one is within that margin. Signs are counted likewise. A percentage is null where the mean size is within the margin. Agreement between methods doesn't show that they're right.", "quantities": [{"quantity": "the reaction energy, in eV", "methods_and_checks": [{"for": ["Cl", "H"], "about": "Plane-wave PAW DFT on slabs in the DFT code, with no zero-point terms. A learned potential proposed the structures, r²SCAN+rVV10 converged them, and any other method is a single point on those. This sort of step missed our check against measurements. Against the measured activation energy of acetylene's sticking on Si(001), with zero-point terms added and the lowest of our mechanisms, r²SCAN+rVV10 was 0.50 eV too low (311% of its size). On the same structures the error was 0.48 eV (302%) in HSE06-D3(BJ), 0.41 eV (255%) in rev-vdW-DF2, 0.01 eV (6%) in RPBE. An apparent activation energy of sticking is only a rough measure of the saddle's energy from the gas. RPBE has no dispersion term, so can put a state that dispersion binds, as it does a large adsorbed molecule, far too high. The methods' agreement is therefore also counted without it. A value “on a cluster” is a hybrid's on the slab, corrected to the named method on a cluster that is cut from it, and so isn't independent of that hybrid's."}, {"for": ["none"], "about": "Plane-wave PAW DFT on slabs in the DFT code, with no zero-point terms. A learned potential proposed the structures, r²SCAN+rVV10 converged them, and any other method is a single point on those. This sort of step missed our check against measurements. Against the measured activation energy of acetylene's sticking on Si(001), with zero-point terms added and the lowest of our mechanisms, r²SCAN+rVV10 was 0.50 eV too low (311% of its size). On the same structures the error was 0.48 eV (302%) in HSE06-D3(BJ), 0.41 eV (255%) in rev-vdW-DF2, 0.01 eV (6%) in RPBE. An apparent activation energy of sticking is only a rough measure of the saddle's energy from the gas. RPBE has no dispersion term, so can put a state that dispersion binds, as it does a large adsorbed molecule, far too high. The methods' agreement is therefore also counted without it."}], "members": [{"member": "Cl", "r²SCAN+rVV10": -1.23, "HSE06-D3(BJ)": -1.25, "rev-vdW-DF2": -0.66, "RPBE": 0.08, "ωB97M-V on a cluster": -0.91}, {"member": "H", "r²SCAN+rVV10": -1.55, "HSE06-D3(BJ)": -1.59, "rev-vdW-DF2": -1.03, "RPBE": -0.49, "ωB97M-V on a cluster": -1.26}, {"member": "none", "r²SCAN+rVV10": -1.4, "HSE06-D3(BJ)": -1.44, "rev-vdW-DF2": -0.95, "RPBE": -0.41}], "agreement": {"margin": 0.03, "all methods but RPBE and ωB97M-V on a cluster": {"on_each_member's_sign": {"agree": 3, "disagree": 0}, "on_each_pair's_order": {"agree": 3, "disagree": 0}}, "all methods": {"on_each_member's_sign": {"agree": 2, "disagree": 1}, "on_each_pair's_order": {"agree": 3, "disagree": 0}}, "HSE06-D3(BJ) against r²SCAN+rVV10": {"on_each_member's_sign": {"agree": 3, "disagree": 0}, "on_each_pair's_order": {"agree": 3, "disagree": 0}, "mean_difference": -0.0333, "mean_absolute_difference_as_percent_of_the_mean_size": 2.4, "mean_absolute_difference_in_changes_between_members_as_percent_of_their_mean_size": 6.3}, "rev-vdW-DF2 against r²SCAN+rVV10": {"on_each_member's_sign": {"agree": 3, "disagree": 0}, "on_each_pair's_order": {"agree": 3, "disagree": 0}, "mean_difference": 0.513, "mean_absolute_difference_as_percent_of_the_mean_size": 36.8, "mean_absolute_difference_in_changes_between_members_as_percent_of_their_mean_size": 37.5}, "RPBE against r²SCAN+rVV10": {"on_each_member's_sign": {"agree": 2, "disagree": 1}, "on_each_pair's_order": {"agree": 3, "disagree": 0}, "mean_difference": 1.12, "mean_absolute_difference_as_percent_of_the_mean_size": 80.4, "mean_absolute_difference_in_changes_between_members_as_percent_of_their_mean_size": 100.0}, "ωB97M-V on a cluster against r²SCAN+rVV10": {"on_each_member's_sign": {"agree": 2, "disagree": 0}, "on_each_pair's_order": {"agree": 1, "disagree": 0}, "mean_difference": 0.305, "mean_absolute_difference_as_percent_of_the_mean_size": 21.9, "mean_absolute_difference_in_changes_between_members_as_percent_of_their_mean_size": 9.4}}}]}